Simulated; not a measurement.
{"formula": "KAcTeSe", "space_group": "R3m", "property": "band gap", "method": {"name": "HSE06, without phonons or spin–orbit coupling, but for the values that name the coupling", "program": "our DFT code", "known_error": "In our tests on 150 semiconductors to which it gave 1 to 4 eV, HSE06 missed the measured gap by 0.3 eV on average, and was up to about 1 eV too narrow in ionic ones."}, "notes": ["The change that spin–orbit coupling makes to the gap is from HSE06 made self-consistent with it.", "In our tests on 16 gaps under 4 eV, HSE06 with the coupling was 0.2 eV narrower than measured on average, and it can be 1 eV narrower in an ionic crystal.", "Coordinates of k are in the reciprocal axes of the conventional cell."], "structure": {"cell": {"a": 4.679, "c": 23.554}, "sites": [["K", "3a", 0, 0, 0], ["Ac", "3a", 0, 0, 0.4904], ["Te", "3a", 0, 0, 0.2393], ["Se", "3a", 0, 0, 0.7561]], "relaxed_in": "r²SCAN+rVV10", "starting_structure": "a calculated one from the Alexandria database"}, "values": {"band_gap_eV": 2.68, "gap_type": "indirect", "valence_top_at": "Γ", "conduction_bottom_at": "zone-boundary point k = (0, 0.5, 1)", "least_direct_gap_eV": 3.1, "least_direct_gap_at": "zone-boundary point k = (0, 0.5, 1)", "band_gap_with_spin_orbit_eV": 2.41, "least_direct_gap_with_spin_orbit_eV": 2.89}, "ground_state": {"method": "r²SCAN+rVV10", "program": "our DFT code", "energy_above_hull_meV_per_atom": 10, "band_gap_eV": 2.3, "band_gap_with_spin_orbit_eV": 2.06, "magnetic_order": "none"}, "repeats": [{"of": "relaxation and ground state", "report": ["VASP relaxed KAcTeSe again in r²SCAN+rVV10, from our DFT code's structure but with its own starting spins, with VASP's own PAW files and energies of the elements. Our DFT code's values are in brackets.", "It has space group R3m, with a = 4.681 Å (4.679 Å), c = 23.562 Å (23.554 Å), and no atom shifted by more than 0.002 Å within the cell.", "Formation energy: −1.921 eV per atom (−1.918).", "Volume: 37.26 Å³ per atom (37.21).", "Gap in HSE06: 2.68 eV (2.68).", "Gap in r²SCAN+rVV10: 2.30 eV (2.30).", "For the gap, VASP ran HSE06 on a coarse k-mesh. Its gap is corrected by the change in our DFT code's from that mesh to the ground state's, which is under 0.01 eV."], "run_times": {"this_calculation": ["The learned potential PET-OMat, finite-difference Hessian to precondition DFT's relaxation, 2 runs (4 atoms): 13 s each on 4 vCPUs (AMD EPYC).", "Our DFT code, HSE06 single point with band energies (4 atoms, 25 k-points, bands at 2 k-points): 8 s on 16 vCPUs (AMD EPYC)."]}}], "run_times": {"this_property": ["Our DFT code, HSE06 single point with band energies (4 atoms, 64 k-points, bands at 2 k-points): 23 s on 16 vCPUs (AMD EPYC).", "Our DFT code, HSE06 single point (4 atoms, 36 k-points): 8 s on 16 vCPUs (AMD EPYC).", "Our DFT code, HSE06+SOC single point (4 atoms, 36 k-points): 89 s on 16 vCPUs (AMD EPYC).", "Together these used 32 vCPU-minutes."]}}